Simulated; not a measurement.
{"capacitor": "A film of polar (Pca2₁) Hf₀.₅Zr₀.₅O₂ (001), 8 cation planes thick, at the polar bulk's lattice, between W(110) electrodes, with Ti in place of the metal of the electrode's first plane at the top face", "model": "It's a periodic stack at 0 K, which starts as one domain with abrupt, coherent interfaces, though the search may move their outermost anions. One slab of the electrode joins the film's top to the next image's bottom, which shorts the capacitor. The cell's area is 79.2 Å², each plane has 6 of the film's cations, and the electrodes are strained onto it. The alloy is one ordered arrangement, with the same composition in every layer, so its gap can differ from a random alloy's. Unless a change is named, the film starts stoichiometric, with each face ending in half of a plane of O, one for each outermost cation. Polarisation is counted from the cubic fluorite's, with every O kept between its two planes of cations.", "method": "Plane-wave PAW DFT in VASP 6.6.1 at 520 eV, with 2 irreducible k-points, Gaussian smearing of 0.15 eV and no spin. For each face the learned potential PET-MAD proposed structures, from a basin-hopping search of the registry and the outermost atoms' places, at one orientation of the electrode. Where it found several low ones, they were ranked by three DFT steps each, in a film of 6 cation planes whose middle was held as in the bulk. The whole stack's atoms and its third cell vector were then relaxed in r²SCAN+rVV10, with PET-MAD proposing the steps. Every other method is a single point on that structure. A barrier is the distance from the Fermi level to the film's band edge, extrapolated to its outermost cations along the straight line of the electrostatic potential at its middle's atoms, whose slope is the field. In a polar (001) fluorite that line is fitted with a tail from each face, which falls to 31% a plane, so its field is the one that the middle would have without the faces' distortions. r²SCAN+rVV10's edges are those of a crystal that repeats the film's middle, on a Γ-centred mesh and without spin–orbit coupling. Each other method's edges are those, moved by its difference from r²SCAN+rVV10 in the bulk. r²SCAN+rVV10, PBEsol, LDA and RPBE, whose gaps are too small, are each self-consistent in the whole stack, as is TASK, whose gap is wider. The values with HSE06's edges keep r²SCAN+rVV10's potential and Fermi level in the stack. The polarisation is the Berry phase of the crystal that repeats the middle, and the displacement field adds the electrons' response to the film's field, by PBEsol's optical permittivity. A layer's offset is null where it lacks a fifth or more of the bulk's anions. A contact is a pair within 1.2 times the sum of its covalent radii, and isn't a bond where anions lie between two metals.", "known_errors": "These ideal interfaces miss our marks against measured ones, which are rough, oxidised and full of defects. Our 52 barriers with HSE06's edges are a mean of 0.6 eV (28%) off, counting three that we couldn't calculate as wholly wrong, and their changes between electrodes 0.47 eV (94%), with 71% of signs right. In GaN the Fermi level always came out too near the valence band, by up to 1.2 eV. In our own tests, HSE06 in the whole stack differed from its edges alone by a mean of 0.15 eV, and by up to 0.7 (25%). An electrode twice as thick moved two stacks' barriers by up to 0.07 eV (3%), and Quantum ESPRESSO matched VASP's PBEsol barriers to a mean of 0.01 eV (under 1%). The barriers' changes on switching also miss our mark. Eight are a mean of 0.7 eV (130%) from measured ones, which is worse than guessing no change. SrRuO₃'s screening length on BaTiO₃ is 2.1 and 3.4 times two measured ones. An electrode twice as thick moved two stacks' changes by 0.05 eV (14 and 10%). The four built-in voltages that we checked against measurements were a mean of 1.3 V (about 190%) off, and two had the wrong sign. These energies have no measured values to be checked against. Faces of nearly the same energy can have very different barriers, and the search can miss a lower one. Between HfO₂, Hf₀.₅Zr₀.₅O₂ and ZrO₂ on one electrode, beyond the usual shift between those films, 30% of the barriers differed by over 0.25 eV (14% of their mean), and the worst by 2.5 eV, which can reverse the change on switching. So such a difference may come from the face that was found, and not from the film or electrode.", "numerical_checks": {"polarised_upwards": "The relaxation took 9 DFT points, and left a largest force of 0.047 eV/Å. With the faces' tails fitted, r²SCAN+rVV10's voltage across the film, as the top's barrier less the bottom's, is -1.09 V, where a plain line gives -1.13. A single point with spin ended with moments of up to 0.36 µB, on Ti, and an energy 0.041 eV a cell lower. A finer k-mesh moves PBEsol's barriers by up to 0.026 eV (0.7% of its gap), and the voltage across the film from -0.892 to -0.922 V (by 3%). Spin moves r²SCAN+rVV10's barriers by up to 0.015 eV (0.3% of its gap), and the voltage across the film from -1.086 to -1.110 V (by 2%).", "polarised_downwards": "The relaxation took 7 DFT points, and left a largest force of 0.025 eV/Å. With the faces' tails fitted, r²SCAN+rVV10's voltage across the film, as the top's barrier less the bottom's, is -0.89 V, where a plain line gives -0.67. A single point with spin ended with moments of up to 0.33 µB, on Ti, and an energy 0.028 eV a cell lower. A finer k-mesh moves PBEsol's barriers by up to 0.006 eV (0.1% of its gap), and the voltage across the film from -0.831 to -0.827 V (by 0%). Spin moves r²SCAN+rVV10's barriers by up to 0.010 eV (0.2% of its gap), and the voltage across the film from -0.886 to -0.880 V (by 1%)."}, "doubts": ["Some of these results are doubtful; see the notes after them."], "the_film's_bulk": {"lattice": "stress-free", "atoms_in_its_cell": 12, "that_cell's_r²SCAN+rVV10_edges_A": [5.245, 5.035, 5.057], "angles_deg": [90.0, 90.0, 90.0], "gaps_eV": {"r²SCAN+rVV10": 4.59, "PBEsol": 4.03, "LDA": 3.97, "RPBE": 4.14, "TASK": 5.33, "HSE06": 5.75}, "the_polar_phase's_r²SCAN+rVV10_polarisation_across_the_film_uC_per_cm2": 54.7, "its_PBEsol_optical_permittivity": 5.22}, "the_electrodes": {"crystal": "bcc W", "face": "W(110)", "r²SCAN+rVV10_bulk_a_b_c_A": [3.153, 3.153, 3.153], "principal_strains_to_fit_the_film_percent": [2.1, 0.3], "atomic_planes": 5, "atoms_in_its_first_plane": {"W": 11}}, "on_switching": {"about": "Each polarity has its own lowest interfaces, so these include any change in their bonding or registry, which a real electrode may not follow. The effective screening length is ε₀ times the barrier's change over the displacement field's, and is negative where that bonding outweighs the imperfect screening.", "the_bottom_electrode": {"electron_barrier_with_the_polarisation_pointing_away_less_towards_it_eV": {"r²SCAN+rVV10": -0.69, "PBEsol": -0.64, "LDA": -0.62, "RPBE": -0.64, "TASK": -0.76, "the_methods_agree_in_sign": "yes", "PBEsol_on_a_finer_k-mesh": -0.61, "r²SCAN+rVV10_with_spin": -0.68}, "r²SCAN+rVV10_effective_screening_length_A": -0.058}, "the_top_electrode": {"electron_barrier_with_the_polarisation_pointing_away_less_towards_it_eV": {"r²SCAN+rVV10": 0.89, "PBEsol": 0.7, "LDA": 0.67, "RPBE": 0.76, "TASK": 1.14, "the_methods_agree_in_sign": "yes", "PBEsol_on_a_finer_k-mesh": 0.7, "r²SCAN+rVV10_with_spin": 0.91}, "r²SCAN+rVV10_effective_screening_length_A": 0.075}, "built-in_voltage_as_the_top's_electron_barrier_less_the_bottom's_interpolated_to_no_displacement_field_V": {"r²SCAN+rVV10": -1.01, "PBEsol": -0.87, "LDA": -0.83, "RPBE": -0.91, "TASK": -1.2, "the_methods_agree_in_sign": "yes"}, "mean_of_the_two_electron_barriers_upwards_less_downwards_eV": {"r²SCAN+rVV10": -0.79, "PBEsol": -0.67, "LDA": -0.65, "RPBE": -0.7, "TASK": -0.95, "the_methods_agree_in_sign": "yes"}, "energy_polarised_upwards_less_downwards_J_per_m2": {"r²SCAN+rVV10": 0.91, "PBEsol": 0.75, "LDA": 0.67, "RPBE": 0.93, "the_methods_agree_in_sign": "yes", "PBEsol_on_a_finer_k-mesh": 0.74, "r²SCAN+rVV10_with_spin": 0.9}, "r²SCAN+rVV10_voltage_on_the_top_electrode_that_would_make_both_equally_stable_to_first_order_V": -0.86}, "what_the_change_does": {"about": "These are against the same capacitor with no change. The changed face was searched afresh, so they include any change in its reconstruction or registry, which can outweigh a small change's own effect.", "without_the_change": "It stays polar, with 107% of the bulk's polarisation across its middle.", "polarised_upwards": {"outcome": "It stays polar, with 79% of the bulk's polarisation across its middle.", "shift_of_the_top's_electron_barrier_eV": {"r²SCAN+rVV10": -1.77, "PBEsol": -1.49, "LDA": -1.45, "RPBE": -1.58, "TASK": -2.1, "the_methods_agree_in_sign": "yes"}}, "polarised_downwards": {"outcome": "It stays polar, with 114% of the bulk's polarisation across its middle.", "shift_of_the_top's_electron_barrier_eV": {"r²SCAN+rVV10": -0.4, "PBEsol": -0.35, "LDA": -0.34, "RPBE": -0.37, "TASK": -0.45, "the_methods_agree_in_sign": "yes"}}}, "polarised_upwards": {"outcome": "It stays polar, with 79% of the bulk's polarisation across its middle.", "between_the_outermost_cation_planes_A": 17.52, "barriers_at_the_bottom_and_top_eV": {"HSE06's edges on r²SCAN+rVV10's line-up": {"for_electrons": [1.78, 0.69], "for_holes": [3.96, 5.05]}, "r²SCAN+rVV10": {"for_electrons": [1.36, 0.27], "for_holes": [3.23, 4.31]}, "PBEsol": {"for_electrons": [1.14, 0.25], "for_holes": [2.88, 3.77]}, "LDA": {"for_electrons": [1.09, 0.23], "for_holes": [2.88, 3.73]}, "RPBE": {"for_electrons": [1.19, 0.24], "for_holes": [2.94, 3.89]}, "TASK": {"for_electrons": [1.65, 0.29], "for_holes": [3.67, 5.02]}, "PBEsol_on_a_finer_k-mesh": {"for_electrons": [1.17, 0.25], "for_holes": [2.85, 3.77]}, "r²SCAN+rVV10_with_spin": {"for_electrons": [1.37, 0.26], "for_holes": [3.21, 4.32]}}, "upward_field_in_the_film_MV_per_cm": {"r²SCAN+rVV10": -6.2, "PBEsol": -5.1, "LDA": -4.9, "RPBE": -5.4, "TASK": -7.7}, "r²SCAN+rVV10_in_the_middle": {"upward_polarisation_of_its_structure_at_no_field_uC_per_cm2": 43.0, "upward_displacement_field_uC_per_cm2": 40.1, "strain_across_the_film_percent": 0.3}, "r²SCAN+rVV10_cation_planes_from_the_bottom": {"height_A": [0.0, 2.5, 5.04, 7.58, 10.11, 12.65, 15.21, 17.52], "cations'_offset_above_their_layer's_anions_A": [null, 0.22, 0.23, 0.24, 0.24, 0.23, 0.22, null], "that_offset_in_the_bulk_A": [0.29, 0.29, 0.29, 0.29, 0.29, 0.29, 0.29, 0.29], "states_at_the_Fermi_level_per_eV_and_cation": [0.14, 0.0095, 0.00064, 0.0002, 0.0013, 0.019, 0.11, 0.45], "nearest_phase_of_each_pair_of_neighbouring_layers": ["polar upwards", "polar upwards", "polar upwards", "polar upwards", "polar upwards", "polar upwards", "polar upwards, but distorted"], "cations'_mean_Bader_charge_e": [2.41, 2.67, 2.67, 2.67, 2.67, 2.67, 2.63, 1.89]}, "r²SCAN+rVV10_interfaces": {"bottom": {"outermost_cations_to_the_electrode's_first_plane_A": 2.75, "that_plane's_buckling_A": 0.23, "outermost_non-metals'_heights_beyond_those_cations_A": {"O": [1.06, 1.13, 1.15, 1.31, 1.33, 1.44]}, "contacts_from_the_film_to_the_electrode": [{"pair": "O–W", "per_nm2": 18.9, "shortest_and_mean_A": [2.08, 2.19]}, {"pair": "Zr–W", "per_nm2": 13.9, "shortest_and_mean_A": [2.91, 3.37]}, {"pair": "Hf–W", "per_nm2": 15.1, "shortest_and_mean_A": [2.92, 3.48]}], "Bader_charge_of_the_electrode's_nearer_half_e_per_nm2": 2.87, "outermost_non-metals'_mean_Bader_charges_e": {"O": -1.26}, "search": "PET-MAD relaxed 192 structures, and DFT tried 4. In J/m² over the chosen one they had 0.00, 0.04, 0.20, 0.16 in r²SCAN+rVV10, roughly, and 0.00, 0.04, 0.13, 0.14 on PET-MAD."}, "top": {"outermost_cations_to_the_electrode's_first_plane_A": 2.61, "that_plane's_buckling_A": 0.43, "outermost_non-metals'_heights_beyond_those_cations_A": {"O": [1.11, 1.16, 1.2, 1.31, 1.47, 1.5]}, "contacts_from_the_film_to_the_electrode": [{"pair": "O–Ti", "per_nm2": 22.7, "shortest_and_mean_A": [1.94, 2.15]}, {"pair": "Zr–Ti", "per_nm2": 16.4, "shortest_and_mean_A": [2.77, 3.35]}, {"pair": "Hf–Ti", "per_nm2": 12.6, "shortest_and_mean_A": [3.01, 3.22]}], "the_film_is_reconstructed_here": "Its atoms under the outermost cations lie up to 0.8 Å from the bulk's sites.", "Bader_charge_of_the_electrode's_nearer_half_e_per_nm2": 5.82, "outermost_non-metals'_mean_Bader_charges_e": {"O": -1.41}, "search": "PET-MAD relaxed 192 structures, and DFT tried 4. In J/m² over the chosen one they had 0.00, 0.01, 0.05, 0.26 in r²SCAN+rVV10, roughly, and 0.00, 0.01, 0.03, 0.46 on PET-MAD."}}, "r²SCAN+rVV10_structure": {"formula": "O96Hf24Zr24Ti11W44", "cell_A": [[5.245, 0.0, 0.0], [0.005, 15.105, 0.0], [-1.411, -3.132, 31.677]], "only_these_atoms_are_printed": "those from 0.7 Å inside the outermost cations' planes to 3.7 Å outside", "atoms_x_y_z_A": "W 3.41 3.05 -2.87; W 0.65 4.55 -2.87; W 2.13 11.34 -2.86; W 4.95 10.03 -2.81; W 3.89 0.49 -2.80; W 2.46 8.51 -2.72; W 1.53 14.22 -2.69; W 0.98 1.76 -2.68; W 2.99 5.81 -2.67; W 0.02 7.12 -2.66; W 4.43 12.65 -2.64; O 1.38 9.97 -1.44; O 4.18 8.71 -1.33; O 3.36 14.21 -1.31; O 0.67 3.33 -1.15; O 3.28 4.25 -1.13; O 0.57 13.37 -1.06; Zr 2.43 12.67 -0.05; Zr 2.41 2.61 -0.04; Hf 5.04 4.92 -0.04; Hf 5.08 15.06 0.00; Zr 2.57 7.54 0.02; Hf 5.12 10.04 0.10; O 0.81 6.60 0.69; Hf 5.02 7.35 17.47; Zr 2.31 10.36 17.47; Hf 5.15 2.51 17.48; Hf 4.82 12.49 17.49; Zr 2.37 0.14 17.57; Zr 2.43 5.03 17.65; O 4.25 5.62 18.63; O 1.50 6.80 18.68; O 3.90 10.91 18.72; O 0.80 1.06 18.83; O 1.32 9.51 18.99; O 4.12 8.25 19.02; Ti 2.73 12.49 19.88; Ti 1.62 2.79 19.99; Ti 0.28 11.03 20.07; Ti 0.84 5.42 20.11; Ti 3.28 6.78 20.11; Ti 3.93 4.04 20.12; Ti 4.44 1.34 20.17; Ti 3.10 9.62 20.20; Ti 5.01 13.77 20.22; Ti 0.60 8.21 20.24; Ti 1.97 0.10 20.31"}}, "polarised_downwards": {"outcome": "It stays polar, with 114% of the bulk's polarisation across its middle.", "between_the_outermost_cation_planes_A": 17.57, "barriers_at_the_bottom_and_top_eV": {"HSE06's edges on r²SCAN+rVV10's line-up": {"for_electrons": [2.47, 1.58], "for_holes": [3.32, 4.2]}, "r²SCAN+rVV10": {"for_electrons": [2.05, 1.16], "for_holes": [2.58, 3.47]}, "PBEsol": {"for_electrons": [1.78, 0.95], "for_holes": [2.28, 3.11]}, "LDA": {"for_electrons": [1.71, 0.91], "for_holes": [2.3, 3.1]}, "RPBE": {"for_electrons": [1.83, 1.0], "for_holes": [2.35, 3.17]}, "TASK": {"for_electrons": [2.41, 1.44], "for_holes": [2.96, 3.93]}, "PBEsol_on_a_finer_k-mesh": {"for_electrons": [1.77, 0.95], "for_holes": [2.29, 3.11]}, "r²SCAN+rVV10_with_spin": {"for_electrons": [2.05, 1.17], "for_holes": [2.58, 3.46]}}, "upward_field_in_the_film_MV_per_cm": {"r²SCAN+rVV10": -5.0, "PBEsol": -4.7, "LDA": -4.6, "RPBE": -4.7, "TASK": -5.5}, "r²SCAN+rVV10_in_the_middle": {"upward_polarisation_of_its_structure_at_no_field_uC_per_cm2": -62.3, "upward_displacement_field_uC_per_cm2": -64.7, "strain_across_the_film_percent": -0.4}, "r²SCAN+rVV10_cation_planes_from_the_bottom": {"height_A": [0.0, 2.48, 4.99, 7.51, 10.03, 12.55, 15.08, 17.57], "cations'_offset_above_their_layer's_anions_A": [null, -0.33, -0.33, -0.33, -0.33, -0.32, -0.31, null], "that_offset_in_the_bulk_A": [-0.29, -0.29, -0.29, -0.29, -0.29, -0.29, -0.29, -0.29], "states_at_the_Fermi_level_per_eV_and_cation": [0.2, 0.0078, 0.00055, 4.9e-05, 4.1e-05, 0.00051, 0.0057, 0.14], "cations'_mean_Bader_charge_e": [2.27, 2.66, 2.67, 2.67, 2.67, 2.67, 2.66, 2.28]}, "r²SCAN+rVV10_interfaces": {"bottom": {"outermost_cations_to_the_electrode's_first_plane_A": 2.54, "that_plane's_buckling_A": 0.34, "outermost_non-metals'_heights_beyond_those_cations_A": {"O": [0.28, 0.32, 0.41, 0.44, 0.49, 0.87]}, "contacts_from_the_film_to_the_electrode": [{"pair": "O–W", "per_nm2": 8.8, "shortest_and_mean_A": [2.03, 2.1]}, {"pair": "Zr–W", "per_nm2": 15.1, "shortest_and_mean_A": [2.8, 3.25]}, {"pair": "Hf–W", "per_nm2": 15.1, "shortest_and_mean_A": [2.83, 3.29]}], "Bader_charge_of_the_electrode's_nearer_half_e_per_nm2": -0.25, "outermost_non-metals'_mean_Bader_charges_e": {"O": -1.26}, "search": "PET-MAD relaxed 192 structures, and DFT tried 4. In J/m² over the chosen one they had 0.00, 0.08, 0.11, 0.12 in r²SCAN+rVV10, roughly, and 0.00, 0.07, 0.09, 0.11 on PET-MAD."}, "top": {"outermost_cations_to_the_electrode's_first_plane_A": 2.86, "that_plane's_buckling_A": 0.23, "outermost_non-metals'_heights_beyond_those_cations_A": {"O": [1.38, 1.47, 1.53, 1.59, 1.74, 1.75]}, "contacts_from_the_film_to_the_electrode": [{"pair": "O–Ti", "per_nm2": 22.7, "shortest_and_mean_A": [1.98, 2.12]}, {"pair": "Zr–Ti", "per_nm2": 15.1, "shortest_and_mean_A": [2.91, 3.56]}, {"pair": "Hf–Ti", "per_nm2": 12.6, "shortest_and_mean_A": [2.99, 3.42]}], "Bader_charge_of_the_electrode's_nearer_half_e_per_nm2": 5.97, "outermost_non-metals'_mean_Bader_charges_e": {"O": -1.39}, "search": "PET-MAD relaxed 192 structures, and DFT tried 4. In J/m² over the chosen one they had 0.00, 0.03, 0.03, 0.09 in r²SCAN+rVV10, roughly, and 0.00, 0.01, 0.03, 0.03 on PET-MAD."}}, "r²SCAN+rVV10_structure": {"formula": "O96Hf24Zr24W44Ti11", "cell_A": [[5.245, 0.0, 0.0], [0.005, 15.105, 0.0], [0.794, 6.421, 31.765]], "only_these_atoms_are_printed": "those from 0.7 Å inside the outermost cations' planes to 3.7 Å outside", "atoms_x_y_z_A": "W 4.99 6.92 -2.73; W 2.65 5.59 -2.71; W 1.59 11.07 -2.59; W 0.80 1.45 -2.57; W 1.18 13.80 -2.56; W 3.71 0.08 -2.56; W 3.92 12.42 -2.55; W 2.04 8.28 -2.47; W 4.51 9.72 -2.42; W 0.35 4.27 -2.40; W 3.12 2.79 -2.39; O 3.78 13.82 -0.87; O 1.14 13.89 -0.49; O 1.91 8.27 -0.44; O 4.49 9.40 -0.41; O 0.51 4.26 -0.32; O 3.12 3.00 -0.28; Zr 2.43 0.24 -0.08; Zr 2.56 10.15 0.00; Hf 5.14 12.44 0.01; Hf 5.08 2.38 0.01; Zr 2.50 4.93 0.02; Hf 5.23 7.57 0.03; O 4.54 13.50 16.87; O 4.49 3.39 16.92; O 1.89 14.17 16.95; Zr 2.72 7.40 17.49; Hf 0.15 10.07 17.50; Zr 2.84 12.52 17.58; Hf 0.20 0.04 17.59; Zr 2.71 2.47 17.61; Hf 0.23 5.04 17.63; O 1.19 6.48 18.95; O 1.63 1.09 19.04; O 3.94 5.15 19.10; O 1.17 3.75 19.16; O 0.56 9.26 19.30; O 3.36 7.96 19.32; Ti 2.77 14.86 20.26; Ti 2.11 5.15 20.37; Ti 0.49 13.31 20.40; Ti 4.79 3.77 20.43; Ti 0.04 0.94 20.44; Ti 4.44 6.59 20.45; Ti 1.61 7.92 20.46; Ti 4.09 9.38 20.48; Ti 3.44 12.09 20.49; Ti 2.28 2.46 20.49; Ti 1.22 10.73 20.49"}}, "notes_on_the_results": {"doubts": ["With the film polarised upwards, in r²SCAN+rVV10 a band edge at a face is within 0.3 eV of the Fermi level or past it, so carriers may spill into the film and screen it more than they would with the true gap.", "With the film polarised upwards, the top face's electron barrier hardly rises from PBEsol to r²SCAN+rVV10, though the gap does, so electrons in the film probably pin it, and its value with HSE06's edges may be too high."]}, "run_times": ["r²SCAN+rVV10 relaxation of the film's bulk crystal in VASP (12 atoms): 974 s on 32 vCPUs (AMD EPYC).", "r²SCAN+rVV10, PBEsol, LDA, RPBE, TASK band edges of the film's bulk crystal in VASP (12 atoms): 110 s on 32 vCPUs (AMD EPYC).", "HSE06 band edges of the film's bulk crystal in VASP (12 atoms): 2,856 s on 32 vCPUs (AMD EPYC).", "r²SCAN+rVV10 Berry phases and PBEsol optical permittivity of the film's bulk crystal in VASP (12 atoms): 1,084 s on 32 vCPUs (AMD EPYC).", "r²SCAN+rVV10 relaxation of an electrode's bulk crystal in VASP (2 atoms): 181 s on 16 vCPUs (AMD EPYC).", "search for an interface's structure with the learned potential PET-MAD, 4 runs (127 atoms): 578 to 849 s each on 32 vCPUs (AMD EPYC, Intel Xeon).", "first relaxation of a capacitor with the learned potential PET-MAD, 18 runs (163 to 199 atoms): 14 to 76 s each on 8 vCPUs (AMD EPYC, Intel Xeon).", "r²SCAN+rVV10 relaxation of a capacitor in VASP, with steps from PET-MAD, 19 runs (163 to 199 atoms): 1,349 to 7,011 s each on 32 vCPUs (AMD EPYC, Intel Xeon).", "r²SCAN+rVV10 single point of a capacitor in VASP, with Bader charges by critic2, 3 runs (199 atoms): 1,528 to 2,313 s each on 32 vCPUs (AMD EPYC, Intel Xeon).", "PBEsol, LDA, RPBE single points of a capacitor in VASP, 3 runs (199 atoms): 1,621 to 2,003 s each on 32 vCPUs (AMD EPYC, Intel Xeon).", "PBEsol single point of a capacitor in VASP, 3 runs (199 atoms): 2,400 to 2,728 s each on 32 vCPUs (AMD EPYC).", "r²SCAN+rVV10 single point of a capacitor with spin in VASP, 3 runs (199 atoms): 2,469 to 5,601 s each on 32 vCPUs (AMD EPYC, Intel Xeon).", "TASK single point of a capacitor in VASP, 3 runs (199 atoms): 1,701 to 2,053 s each on 32 vCPUs (AMD EPYC, Intel Xeon).", "r²SCAN+rVV10 band edges and Berry phase of a crystal that repeats the film's middle in VASP, 3 runs (12 atoms): 81 to 110 s each on 32 vCPUs (AMD EPYC, Intel Xeon).", "tighter r²SCAN+rVV10 single point of a capacitor with spin in VASP (199 atoms): 4,264 s on 32 vCPUs (AMD EPYC)."]}